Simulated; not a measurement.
{"step": "AlCl4* → AlCl3* + Cl*", "face": "NiAl(110)", "about": "Part of a network of reactions for the thermal atomic layer deposition of NiAl on itself. The slab was cut from the crystal at rev-vdW-DF2's lattice (a = 2.881 Å), and is 6.2 Å thick, with its lowest 50% of atoms held and Al and Ni outermost. In rev-vdW-DF2 it had the lowest surface energy of 8 endings of 5 low-index faces that aren't polar, each in its smallest cell, at chemical potentials midway between those of the film's equilibria with its two neighbouring solids. In rev-vdW-DF2's tests of this slab with Cl, CO and an adatom, a finer k-mesh than the energies' moved an energy of adsorption by up to 0.02 eV (1.2%), a wider cell (where the site was the same) by 0.01 eV (1.1%), and more held layers by 0.04 eV (2.9%), where the percentages are of those energies' mean size.", "method": "Plane-wave PAW DFT in our DFT code. rev-vdW-DF2 made the structures and vibrations, from starts that learned potentials proposed, and r²SCAN+rVV10, optB88-vdW and RPBE are single points on those structures. optB88-vdW is close kin to rev-vdW-DF2, so their agreement shows little, and RPBE has no dispersion, so it binds large fragments too weakly. A star marks what is adsorbed. Each fragment is alone in its cell on a clean face, where a film that grows is crowded and rough. Energies are electronic, with no zero-point energy unless they say so. The slab is Al32Ni32, with its lowest 32 atoms held, in a cell of 0.94 nm² by 25 Å, with a dipole correction. Its k-mesh is 2×2 shifted for structures and 3×3 for energies, which are extrapolated from a Gaussian smearing of 0.2 eV. Each energy had a search for lower electronic states. rev-vdW-DF2's also tested for a magnet, and the other methods have spin only where it found one. Wavenumbers are with the slab held still, so by the reduced mass the stretch of a bond to one of its atoms is too low, by up to about half where that atom is much the lighter. Reactants and products are each at their lowest found, and apart, from runs that aren't among those timed here. For a metal complex that any cycle doses, a whole silane, H2, O2, O3 and N2O, that is only among the forms in which it lands from the gas. Atoms count as bonded within 1.22 times the sum of their covalent radii plus 0.1 Å, and hollows of different stacking aren't told apart.", "search": "The learned potential PET-MAD began 18 scans and 40 guesses with the bonds half made, and refined the lowest, which it also tried at 24 other places. Another learned potential climbed from 32 copies of the lowest tops. DFT tried 2 of the lowest paths, and a lower one may exist. Moves between sites and conformers are taken to be faster than the step. One calculator jumped between all these structures, which is the likely cause of any warning on its trajectory's energy.", "known_errors": ["Against 15 barriers of small molecules on Ru, Rh, Ir and NiAl, derived from measurements (three are those of functionals that match molecular beams, one of them RPBE), the mean absolute error was 0.41 eV (46% of the mean size) in rev-vdW-DF2, 0.50 (55%) in r²SCAN+rVV10, 0.35 (39%) in optB88-vdW and 0.16 (18%) in RPBE. On average rev-vdW-DF2 put the 7 from the gas 0.56 eV (77%) too low, the 5 splittings on the surface 0.29 eV (31%) too low and the 3 recombinations 0.28 eV (22%) too high. In rev-vdW-DF2, 29 differences between them of over 0.2 eV (0.87 on average) were 58% off, and 86% had the right sign. So rev-vdW-DF2 missed our pass mark (0.2 eV and 25%, with differences under 50% off and 85% right in sign). RPBE met it. Trends between faces are barely tested. No measured case had a halogen, a precursor or a large ligand, or was on Mo or a silicide.", "In all 26 whole reactions that were checked against tabulated enthalpies (of metal halides, carbonyls and RuO₄), all four methods put the way from the gaseous precursor to the film too far uphill, by a mean 1.6 to 1.9 eV a molecule (47% to 57% of the mean size). Their spread doesn't show this error, and how it's shared among the steps is unknown.", "A random 162 steps were searched again on PET-MAD alone, about three times as hard and from another seed. In rev-vdW-DF2 its top was over 0.1 eV lower (about 14% of a typical barrier) in 24, and that much higher in 11. Only 10 of the lower ones were converged saddles that lead to the products, and those were at most 0.5 eV lower.", "As a test of the program alone, VASP made r²SCAN+rVV10 single points on the same structures for 1099 steps of smaller fragments without spin. Its barriers differed from our DFT code's by a mean 0.004 eV (0.6% of their mean size), and by at most 0.03."], "outcome": "The top is a saddle that was converged on DFT's forces, with a negative curvature along its mode. DFT relaxations from its two sides gave the structures before and after it. Those could stop at 0.05 eV/Å, so either may be a shelf and no true minimum.", "top_above_the_reactants_eV": {"r²SCAN+rVV10": 0.65, "optB88-vdW": 0.84, "RPBE": 1.0}, "reaction_energy_eV": {"rev-vdW-DF2": -0.41, "r²SCAN+rVV10": -0.56, "optB88-vdW": -0.3, "RPBE": -0.15, "range": "0.41 eV, 115% of their mean size (0.26 eV without RPBE)", "signs": "agree"}, "rates": {"about": "By transition-state theory, at kT/h over the highest in free energy of the top and the two sides, with no tunnelling, diffusion or count of equivalent paths. Where two fragments meet, a constant is per site, and is to be multiplied by both coverages. The adsorbate's atoms vibrate harmonically on a rigid slab, with imaginary modes and those under 50 cm⁻¹ raised to that, which understates the entropy of what is loosely bound.", "°C": [200, 300, 400], "forward": {"rev-vdW-DF2_zero_point_change_to_the_top_eV": -0.01, "rev-vdW-DF2_prefactor_over_the_top_at_300_°C_per_s": "1.7e+12", "log10_rate_constant_per_s": {"rev-vdW-DF2": [4.7, 6.1, 7.0], "r²SCAN+rVV10": [5.4, 6.6, 7.5], "optB88-vdW": [3.4, 5.0, 6.1], "RPBE": [1.7, 3.5, 4.8], "range": [3.7, 3.1, 2.7], "range_without_RPBE": [2.0, 1.6, 1.4]}}, "backward": {"rev-vdW-DF2_zero_point_change_to_the_top_eV": 0.0, "rev-vdW-DF2_prefactor_over_the_top_at_300_°C_per_s": "1.9e+12", "log10_rate_constant_per_s": {"rev-vdW-DF2": [0.3, 2.4, 3.9], "r²SCAN+rVV10": [-0.6, 1.6, 3.2], "optB88-vdW": [0.2, 2.3, 3.8], "RPBE": [0.0, 2.1, 3.6], "range": [0.9, 0.8, 0.7], "range_without_RPBE": [0.9, 0.8, 0.7]}}}, "in_rev-vdW-DF2": {"apart": {"AlCl4*": "Cl to 1 Al (×2)", "AlCl3*": "Al to 2 Al and 1 Ni; Cl to 1 Al (×2)", "Cl*": "Cl to 1 Al and 2 Ni"}, "along_the_path": {"before": {"eV_against_the_top_on_the_structures_mesh": -0.61, "parting_Al1–Cl5_Å": 2.18, "bonded": "Cl to 1 Al; Cl to 1 Ni (×2)"}, "top": {"eV_against_the_top_on_the_structures_mesh": 0.0, "parting_Al1–Cl5_Å": 2.29, "bonded": "Al to 1 Ni; Cl to 1 Al; Cl to 1 Ni (×2)"}, "after": {"eV_against_the_top_on_the_structures_mesh": -0.96, "parting_Al1–Cl5_Å": 5.05, "bonded": "Al to 2 Al and 2 Ni; Cl to 1 Al; Cl to 2 Al and 1 Ni"}}, "at_the_top": {"bonds_to_the_slab_Å": {"Al1–Ni(s)": [2.96], "Cl2–Al(s)": [2.55], "Cl3–Ni(s)": [2.44], "Cl5–Ni(s)": [2.46]}, "own_bonds_Å": {"Al1–Cl2": 2.21, "Al1–Cl3": 2.25, "Al1–Cl4": 2.12, "Al1–Cl5": 2.29}, "bader_charge_e": -0.79, "bader_charges_e": {"Al1": 2.3, "Cl2": -0.83, "Cl3": -0.74, "Cl4": -0.78, "Cl5": -0.74}, "work_function_eV": {"clean": 4.89, "with_it": 5.56}, "d_band_centre_of_the_bonded_atoms_when_clean_eV": -1.53, "largest_move_of_a_slab_atom_Å": 0.17, "wavenumbers_cm-1": "94i 6 42 45 56 97 126 145 150 174 198 257 360 380 510", "structure_Å": "Al1 0.00 0.00 2.69; Cl2 -1.95 1.05 2.64; Cl3 -0.78 -2.08 2.31; Cl4 0.94 -0.39 4.55; Cl5 1.25 1.85 2.19; Ni(s) 0.81 0.86 -0.02; Al(s) -1.72 0.94 0.11; Ni(s) -0.80 -1.43 -0.04"}}, "run_times": ["a search for a fragment's poses with the learned potential PET-MAD (69 atoms): 376 s on 16 vCPUs (AMD EPYC).", "a search for a step's saddles with the learned potential PET-MAD (69 atoms): 1,372 s on 16 vCPUs (AMD EPYC).", "rev-vdW-DF2 search for a saddle and its ends in our DFT code, with the learned potential PET-MAD choosing the steps, 2 runs (69 atoms): 288 to 637 s each on 16 vCPUs (AMD EPYC).", "rev-vdW-DF2 relaxation of a slab in our DFT code (64 atoms): 23 s on 16 vCPUs (AMD EPYC).", "rev-vdW-DF2 single point on a slab in our DFT code, with a search for lower electronic states, 3 runs (64 to 69 atoms): 12 to 232 s each on 16 vCPUs (AMD EPYC).", "r²SCAN+rVV10 single point on a slab in our DFT code, with a search for lower electronic states, 2 runs (64 to 69 atoms): 68 to 123 s each on 16 vCPUs (AMD EPYC).", "optB88-vdW single point on a slab in our DFT code, with a search for lower electronic states, 2 runs (64 to 69 atoms): 25 to 44 s each on 16 vCPUs (AMD EPYC).", "RPBE single point on a slab in our DFT code, with a search for lower electronic states, 2 runs (64 to 69 atoms): 17 to 38 s each on 16 vCPUs (AMD EPYC).", "searches for saddles and their ends with a learned potential, and not DFT (69 atoms): 29 s on one shared H100.", "rev-vdW-DF2 force constants of an adsorbate by finite differences in our DFT code (69 atoms): 343 s on 16 vCPUs (AMD EPYC)."]}